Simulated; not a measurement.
{"formula": "Cs2PaO4", "space_group": "I4/mmm", "property": "electric field gradients and quadrupole couplings", "method": {"name": "r²SCAN", "program": "dft", "known_error": "In our tests on 74 crystals, none a known magnet or with a U, 83 quadrupole couplings lay typically 10% from the measured ones, but small ones can be far off, and in four salts with nearly degenerate d orbitals Fe's Mössbauer splittings were mostly 1.6 to 3 times too large."}, "notes": ["The gradients are for atoms at rest. Vzz is the tensor's principal value of largest size. A coupling is the size of eQVzz/h, for the isotope's tabulated quadrupole moment Q (Stone, IAEA, INDC(NDS)-0833, 2021). A site's number counts its element's sites in the structure's order.", "Spin–orbit coupling is left out, which can move the gradients at and beside Pa. In our tests it moved some heavy elements' by next to nothing, and Bi's in Bi₂Se₃ by over half.", "The gradients are those of the magnetic state, whose order, uneven filling of the orbitals or slight distortion can give a site a gradient or an asymmetry that the structure's symmetry forbids. Where it makes a site's atoms differ, the largest is given. An NQR line leaves out the hyperfine field of that order, which would split it.", "The remaining notes are on the crystal's structure and ground state.", "Few compounds of Pa have been made, so a missing competing phase is likelier than usual.", "Without a U, r²SCAN can turn an insulating oxide or halide with moments into a metal.", "r²SCAN can give a metal moments that are too large, or that the real one lacks, and can choose the wrong order."], "caution": "Some of these results are doubtful; see the notes after them.", "structure": {"cell": {"a": 4.481, "c": 14.897}, "sites": [["Cs", "4e", 0, 0, 0.3446], ["Pa", "2a", 0, 0, 0], ["O", "4c", 0, 0.5, 0], ["O", "4e", 0, 0, 0.1345]], "relaxed_in": "r²SCAN", "starting_structure": "a calculated one from the Alexandria database"}, "values": {"sites": {"Cs": {"Vzz_1e21_V_per_m2": 0.97, "asymmetry": 0.0, "isotope": "133Cs", "quadrupole_coupling_size_MHz": 0.08, "highest_NQR_line_MHz": 0.017}, "Pa": {"Vzz_1e21_V_per_m2": null}, "O1": {"Vzz_1e21_V_per_m2": 1.82, "asymmetry": 0.47, "Vzz_axis": "along c", "isotope": "17O", "quadrupole_coupling_size_MHz": 1.13, "highest_NQR_line_MHz": 0.326}, "O2": {"Vzz_1e21_V_per_m2": 7.31, "asymmetry": 0.0, "Vzz_axis": "along c (towards a neighbouring Pa)", "isotope": "17O", "quadrupole_coupling_size_MHz": 4.53, "highest_NQR_line_MHz": 1.36}}}, "ground_state": {"method": "r²SCAN", "program": "dft", "energy_above_hull_meV_per_atom": 24, "magnetic_order": "antiferromagnetic", "kind_of_order_is_decided_in_this_method": false}, "notes_on_the_results": {"notes": ["In 10²¹ V/m², Vzz comes out as +104 (asymmetry 0.00) at Pa. That isn't given as a value, since the f shell may be partly filled, and this calculation can't be relied on for which of its orbitals are filled.", "By Löwdin's projections, O1's p orbital along the axis of Vzz holds 1.57 electrons, and the two across it 1.60 each on average; O2's p orbital along the axis of Vzz holds 1.41 electrons, and the two across it 1.63 each on average. These counts move charge from anions to cations, so they compare only between sites with like neighbours, and to about 0.03 electron. In our tests such counts followed large changes of a gradient, but not always those of about 10%.", "At Cs, a coarser mesh of k-points may change the gradient by up to a quarter, or by 0.04 × 10²¹ V/m² where it is small.", "The remaining notes are on the crystal's structure and ground state.", "The magnetic order is undecided, since the lowest states are too close to rank with confidence.", "Spin–orbit coupling takes the ground state's density of states at the Fermi level from 0.24 to 0.51 per eV per atom. So large a change may come from a sharp peak, and is then unreliable.", "The moments vanish in a run with spin–orbit coupling, so the magnetic order that is given may exist only without it."]}, "run_times": {"this_property": ["r²SCAN single point with electric field gradients, 2 runs (14 atoms, spin-polarised): 22 s (288 k-points) and 37 s (588 k-points) on 16 vCPUs (Intel Xeon).", "r²SCAN single point (14 atoms, 288 k-points, spin-polarised): 23 s on 16 vCPUs (AMD EPYC).", "Together these used 22 vCPU-minutes."]}}